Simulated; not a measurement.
{"formula": "K2BaCeS4", "space_group": "Imma", "property": "relaxed structure and formation energy", "method": {"name": "r²SCAN+rVV10", "program": "dft", "known_error": "On compounds with a large volume per atom in our tests, it missed measured formation enthalpies by 0.06 eV per atom and volumes by 1.7% on average. Its competing phases and elements may have used any of our builds. Put on one zero, their energies agreed within 0.13 meV per atom in nine of ten, but about one magnetic run in fifty ended in another state."}, "notes": ["A learned potential took the relaxation's first steps, and DFT finished it. No distortion of lower symmetry was looked for, except any that an order of spins or orbitals brings, so the crystal may be unstable against one.", "The hull is built from a list of measured and predicted phases of these elements, in the same method. Most of those were relaxed by a learned potential and then loosely by DFT, which in a few left the potential's cell as it was.", "A label such as K1 counts that element's sites, in the structure's order.", "The formation energy is relative to bcc K, bcc Ba, fcc Ce and orthorhombic S₈.", "Our list of phases has no other structure of this formula, so none was compared.", "r²SCAN leaves the 4f electron of trivalent Ce at the Fermi level, which can make an insulator a metal. A partly filled 4f shell has several states in r²SCAN, and a calculation can end in one that is up to 0.1 eV per atom above the lowest."], "caution": "Some of these results are doubtful; see the notes after them.", "values": {"formation_energy_eV_per_atom": -1.964, "energy_above_hull_meV_per_atom": 33, "cohesive_energy_eV_per_atom": 4.55, "band_gap_eV": 1.08, "gap_is_direct": true, "least_direct_gap_eV": 1.08, "density_g_per_cm3": 3.43, "volume_Å3_per_atom": 29.31, "magnetic_order": "none", "dimensions_of_bonding": 3, "is_polar": false, "nearest_neighbours_Å": {"Ce–S": 2.7, "Ba–S": 3.09, "K–S": 3.12}, "neighbours": {"K1": "6 S at 3.12 Å [KS₆ octahedron, angles 78 to 102°]", "K2": "6 S (4 at 3.36 and 2 at 3.49 Å) [KS₆ octahedron, angles 79 to 101°]", "Ba": "6 S (4 at 3.09 and 2 at 3.10 Å) [BaS₆ octahedron, angles 78 to 102°]", "Ce": "6 S (2 at 2.70 and 4 at 2.82 Å) [CeS₆ octahedron, angles 82 to 98°]", "S1": "2 Ce at 2.82 Å, 1 Ba at 3.10 Å and 3 K (1 at 3.12 and 2 at 3.36 Å)", "S2": "1 Ce at 2.70 Å, 2 Ba at 3.09 Å and 3 K (2 at 3.12 and 1 at 3.49 Å)"}, "lowest_mixture_of_other_formulas": [{"formula": "K2CeS3", "space_group": "C2/m", "share_of_atoms": 0.75, "formation_energy_eV_per_atom": -1.848, "structure_is_from": "Alexandria"}, {"formula": "BaS", "space_group": "Fm-3m", "share_of_atoms": 0.25, "formation_energy_eV_per_atom": -2.448, "structure_is_from": "the Materials Project"}], "energy_above_that_mixture_meV_per_atom": 33}, "structure": {"cell": {"a": 8.514, "b": 8.906, "c": 12.368}, "sites": [["K", "4a", 0, 0, 0], ["K", "4c", 0.25, 0.25, 0.25], ["Ba", "4b", 0, 0, 0.5], ["Ce", "4d", 0.25, 0.25, 0.75], ["S", "8h", 0, 0.0417, 0.7492], ["S", "8i", 0.2471, 0.25, 0.5321]], "relaxed_in": "r²SCAN+rVV10", "before_relaxation": {"source": "a calculated one from the Alexandria database", "space_group": "Imma", "cell": {"a": 8.615, "b": 8.994, "c": 12.523}, "sites": [["K", "4a", 0, 0, 0], ["K", "4c", 0.25, 0.25, 0.25], ["Ba", "4b", 0, 0, 0.5], ["Ce", "4d", 0.25, 0.25, 0.75], ["S", "8h", 0, 0.0441, 0.7485], ["S", "8i", 0.2458, 0.25, 0.5337]]}}, "notes_on_the_results": {"notes": ["Through its 6 S, Ba shares edges with 2 Ba and 4 Ce. Through its 6 S, Ce shares edges with 4 Ba and 2 Ce. That count leaves out K.", "No moments survive from a start with parallel spins.", "The band gap is direct, at the zone-boundary point k = (0, 0, 1). The conduction bands are as low at the zone-boundary point k = (0, 0.5, 0.5), to within 0.01 eV. Here k is in the reciprocal axes of the conventional cell.", "At its size, the gap in r²SCAN+rVV10 is typically 20 to 40% too narrow, by our tests, and can be under half the real one.", "Its Ce comes out tetravalent, with no moment, which is doubtful in a compound without N, O, F or Cl: in our tests Ce was trivalent in all 30 such compounds that had a gap and a measured structure, though most of their formulas ask for that. So the real crystal, if it exists, may have moments on Ce, and then a narrower gap or none, whatever the method's usual error."]}, "run_times": {"relaxation_and_ground_state": ["The learned potential PET-MAD, first guess at the structure, which DFT may not use (16 atoms): 8 s on 4 vCPUs (AMD EPYC).", "r²SCAN+rVV10 single point (16 atoms, 3×3×3 k-mesh, spin-polarised): 28 s on 4 vCPUs (Intel Xeon).", "r²SCAN+rVV10 single point (16 atoms, 108 k-points): 6 s on 16 vCPUs (AMD EPYC).", "r²SCAN+rVV10 relaxation (16 atoms, 3×3×3 k-mesh, 5 steps): 9 s on 16 vCPUs (AMD EPYC).", "r²SCAN+rVV10 single point with band energies, 2 runs (16 atoms, 3×3×3 k-mesh): 6 s (bands at 29 k-points) and 12 s (bands at 56 k-points) on 16 vCPUs.", "r²SCAN+rVV10 single point with band energies (16 atoms, 3×3×3 k-mesh, bands at 11 k-points): 23 s on 4 vCPUs (Intel Xeon).", "Together these used 13 vCPU-minutes."]}}